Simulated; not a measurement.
{"formula": "RhIr3", "space_group": "I4/mmm", "property": "surface energy and work function", "of": {"face": "(0 0 1)", "terminations": ["2 Ir, with RhIr at 1.92 Å beneath it as cut", "RhIr, with 2 Ir at 1.92 Å beneath it as cut"]}, "method": {"name": "r²SCAN on a slab", "program": "dft", "known_error": "In our r²SCAN tests, work functions were 0.2 eV too low on average and up to 0.7 (37 faces of 16 crystals), and five elements' mean surface energies within 21% of measurement; compounds' are untested."}, "notes": ["The surface stress is rough: in our test on one face of a metal, it went from 0.8 to 1.9 N/m with the mesh and the thickness.", "The cut breaks 27.3 Ir–Ir (2.71 Å) and 27.3 Rh–Ir (2.71 Å) bonds per nm², for the two new faces together.", "The slab's two sides differ, so its energy and stress are their means, and any pair of numbers is in the order of the terminations.", "The slab is bare and stoichiometric. A learned potential (PET-OMat) chose its cut and starting positions, from which r²SCAN relaxed it, with its middle held. A reconstruction may have been missed, and no other thickness was tried.", "The values leave out spin–orbit coupling."], "structure": {"cell": {"a": 3.83, "c": 7.669}, "sites": [["Rh", "2a", 0, 0, 0], ["Ir", "2b", 0, 0, 0.5], ["Ir", "4d", 0, 0.5, 0.25]], "relaxed_in": "r²SCAN", "starting_structure": "a calculated one from the Materials Project", "slab": {"atoms": 16, "thickness_A": 15.3, "surface_cell": {"a": 3.83, "b": 3.83, "gamma": 90.0}}}, "values": {"mean_surface_energy_J_per_m2": 3.08, "work_function_eV": [5.63, 5.38], "mean_tensile_surface_stress_averaged_over_directions_N_per_m": 3.2, "outer_atoms_move_out_from_slab_middle_A": [{"Ir": -0.08}, {"Ir": -0.12, "Rh": -0.06}]}, "ground_state": {"method": "r²SCAN", "program": "dft", "energy_above_hull_meV_per_atom": 2, "magnetic_order": "none"}, "run_times": {"this_property": ["The learned potential PET-OMat, first guess at the structure, which DFT may not use (4 atoms): 8 s on 4 vCPUs (AMD EPYC).", "The learned potential PET-OMat, screening and relaxations of candidate slabs, 3 runs (at most 112 atoms): from 17 s (1 face) to 51 s (13 faces) on 16 vCPUs, summing to 1.7 min.", "r²SCAN relaxation in a fixed cell, 4 runs (cell with vacuum): from 29 s (16 atoms, 100 k-points, 4 steps) to 3.2 min (40 atoms, 48 k-points, 6 steps) on 16 vCPUs (Intel Xeon), summing to 5.1 min.", "r²SCAN single point, 4 runs: from 32 s (8 atoms, 1,824 k-points) to 1.9 min (40 atoms, 96 k-points, cell with vacuum) on 16 vCPUs (Intel Xeon), summing to 5.5 min.", "r²SCAN single point, 2 runs: 58 s (4 atoms, 4,275 k-points) and 97 s (16 atoms, 225 k-points, cell with vacuum) on 4 vCPUs (Intel Xeon).", "r²SCAN single point, 2 runs (4 atoms): 18 s (3,825 k-points) and 27 s (3,600 k-points) on 4 vCPUs.", "Together these used 3.5 vCPU-hours.", "These runs were for 4 cuts of its faces together."]}}